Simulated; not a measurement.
{"formula": "Ca3YHf2As6", "space_group": "C2/m", "property": "orbital make-up of the electronic states", "method": {"name": "r²SCAN, with Löwdin's projections of the states", "program": "our DFT code", "known_error": "In our tests on 61 crystals, our DFT code and VASP agreed within 0.05 eV on a centre and 1 point on a share nine times in ten, but another choice of orbitals often changes a share by 10 to 60% of itself, and typically moves a centre by 0.1 eV, or by 0.3 for an early metal's d and 0.7 for a metal's p."}, "notes": ["Our DFT code projects the states on free atoms' orbitals, made orthogonal by Löwdin's method, and our own script averages over energy, so counts and shares are approximate.", "A shell's centre is the mean energy of the middle 80% of its filled states, over all its element's atoms, and its marks are the means around their 10% and 90% points. Its count includes its share of the bonds, so a formally empty shell has one too.", "Energies are from the Fermi level, and states are counted down to −17 eV. A shell may have gaps between its marks, so its centre is a mean and needn't be a level. Weight in a distant band can pull a mark far out, and the centre too.", "Densities of states are of both spins, and are converged to about 5%, except beside narrow peaks and in dips. Those at the Fermi level are averaged over about 0.1 eV, so beside a steep edge they take in its tail.", "The rest of the states lies in shells that aren't named, such as most elements' outer s, or in no orbital, as between the atoms. Most metals' empty p shells aren't projected on, so their neighbours' counts and shares take in part of that weight.", "The empty d shell of Ca is projected on for the shares, and not for the counts.", "The d shells of Ca and Y are wide enough to take in part of the neighbours' states, so their weight in the filled states and at the Fermi level can be too high.", "These states are calculated without spin–orbit coupling, which would split Hf 5d."], "values": {"filled_shells": {"Y 4d": {"electrons_per_atom": 2.0, "centre_eV": null, "lower_mark_eV": null, "upper_mark_eV": -0.8}, "Hf 5d": {"electrons_per_atom": 2.7, "centre_eV": null, "lower_mark_eV": null, "upper_mark_eV": -1.1}, "As 4s": {"electrons_per_atom": 1.6, "centre_eV": -10.0, "lower_mark_eV": -10.7, "upper_mark_eV": -8.5}, "As 4p": {"electrons_per_atom": 4.2, "centre_eV": -1.87, "lower_mark_eV": -3.4, "upper_mark_eV": -0.6}}, "states_at_the_fermi_level_per_eV_per_atom": 0.22, "mean_states_per_eV_per_atom_in_ranges_from_the_fermi_level": {"−1.5 to 0 eV": 0.73, "−0.3 to 0 eV": 0.3, "0 to 0.3 eV": 0.18, "0 to 1.5 eV": 0.12}, "shares_at_the_fermi_level_percent": {"As 4p": 74, "Ca 3d": 11, "Hf 5d": 8, "Y 4d": 4, "As 4s": 1, "the rest": 2}, "states_at_the_fermi_level_per_eV_per_atom_of_its_element": {"Ca 3d": 0.1, "Y 4d": 0.1, "Hf 5d": 0.11, "As 4s": 0.003, "As 4p": 0.33}}, "structure": {"cell": {"a": 6.944, "b": 12.03, "c": 7.195, "beta": 108.83}, "sites": [["Ca", "2a", 0, 0, 0], ["Ca", "4g", 0, 0.3372, 0], ["Y", "2d", 0, 0.5, 0.5], ["Hf", "4h", 0, 0.1675, 0.5], ["As", "4i", 0.2281, 0, 0.7263], ["As", "8j", 0.2501, 0.1736, 0.2723]], "relaxed_in": "r²SCAN", "starting_structure": "a calculated one from the Alexandria database"}, "ground_state": {"method": "r²SCAN", "program": "our DFT code", "energy_above_hull_meV_per_atom": 27, "magnetic_order": "none"}, "notes_on_the_results": {"notes": ["Part of Y 4d lies far down, among the s bands, which pull its lower mark down to −9.5 eV, and can pull its centre too, which comes out at −2.63 eV, so neither is given as a value.", "Part of Hf 5d lies far down, among the s bands, which pull its lower mark down to −8.4 eV, and can pull its centre too, which comes out at −2.61 eV, so neither is given as a value.", "Within 1.5 eV of the Fermi level the density of states, per eV and atom and averaged over about 0.1 eV, is highest (1.41) at −1.45 eV. It stays above half of that from −2.18 to −1.12 eV, which reaches beyond those 1.5 eV. Within 1.5 eV of the Fermi level it is lowest (0.051) at +0.65 eV."]}, "run_times": {"this_property": ["Our DFT code, r²SCAN single point with density of states, 2 runs (12 atoms, 180 k-points, 1,440-point k-mesh for the density of states): 64 to 67 s each on 16 vCPUs (AMD EPYC).", "Of these, the runs added for the analysis of the shells (methods run: r²SCAN) used 18 vCPU-minutes.", "Of these, the runs added for the analysis of the Fermi level (methods run: r²SCAN) used 17 vCPU-minutes.", "A calculation may also rest on runs that weren't added for it."]}}